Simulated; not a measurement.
{"material": "amorphous Si₀.₈Al₀.₂O₁.₉ on InGaAs₂", "family": "amorphous insulators on silicon, germanium and other cubic channels", "design": {"channel": "InGaAs2", "host": "Si", "guest": "Al", "share": 0.2, "nitrogen": 0}, "what": "one cell of amorphous Si₀.₈Al₀.₂O₁.₉", "formula": "Al8O76Si32", "method": "Quenched from the melt with the learned potential PET-MAD, which also gave the vibrations, and relaxed with its cell in r²SCAN (our DFT code). The gap with vibrations is from one snapshot, so its difference from the gap at rest is noisy. A gap is at Γ. It passes over one filled level for every 20 anions, and up to as many empty ones that are spread over fewer than ten atoms. The optical permittivity is from r²SCAN in VASP.", "check_against_measurements": {"summary": "This method failed its check, against internal photoemission from one group on 12 channels and photoemission from seven groups on silicon. Between channels, a change in the insulator's conduction edge over the channel's valence edge was 0.68 eV off (root mean square), where 0.5 was allowed and predicting no change gives 0.70. A change of insulator was 0.69 eV off for electrons, against 0.64, and 0.87 for holes, against 0.92. Without silica, both were about twice as far off as predicting no change. Against internal photoemission, the conduction edges of insulators other than silica lay 0.5 eV too low on silicon, on average, and 0.5 eV too high on germanium. Barriers for holes were 0.7 eV too high on average, and Al₂O₃'s and HfO₂'s on silicon 0.9 to 2.3 eV too high. Nine of the alloy channels weren't compared, SiGe among them. The channel's gap, which the barrier for electrons subtracts, is unchecked, as are the density, the permittivity and the bonds.", "properties": {}}, "caveats": ["By our own rule, a cell is partly crystallised if its cations' strongest Bragg peak is over half a perfect crystal's. Glassy ones have 0.15 to 0.4 of it, and some lie between.", "The hybrid's gaps of these glasses can miss those of real films by about 2 eV either way. Silica's is 9.9 eV against a measured 8.9 (Afanas'ev and Stesmans, 2000)."], "quench_ps": 13.8, "partly_crystallised": false, "density_g_cm3": 2.239, "optical_permittivity_zz": 2.146, "gap_ev": {"r2scan": 5.247, "hse06": 6.371, "dielectric_dependent_pbe0": 9.376, "dielectric_dependent_pbe0_with_vibrations": 8.981}, "cations": {"Al": {"anions_around": 4.0, "median_bond_angstrom": 1.745}, "Si": {"anions_around": 4.0, "median_bond_angstrom": 1.62}}, "largest_force_left_ev_angstrom": 0.037, "structure_from_learned_potential": {"lattice_angstrom": [[12.028, 0.0, 0.0], [0.0, 12.028, 0.0], [0.0, 0.0, 12.028]], "sites_fractional": [["O", 0.3334, 0.3513, 0.9265], ["O", 0.6697, 0.3383, 0.9118], ["O", 0.4737, 0.6195, 0.9578], ["O", 0.3865, 0.7791, 0.1552], ["Si", 0.4445, 0.6287, 0.4573], ["O", 0.6695, 0.1914, 0.5016], ["O", 0.5779, 0.9885, 0.9782], ["Si", 0.67, 0.8696, 0.3526], ["Si", 0.7269, 0.415, 0.0032], ["Si", 0.6404, 0.8874, 0.6103], ["O", 0.0068, 0.0489, 0.8037], ["Al", 0.8077, 0.8177, 0.7792], ["Si", 0.1458, 0.8855, 0.3854], ["O", 0.2262, 0.2714, 0.0732], ["Si", 0.6743, 0.8951, 0.9823], ["O", 0.1855, 0.5104, 0.2842], ["Si", 0.9347, 0.3201, 0.4285], ["Si", 0.9915, 0.4114, 0.0428], ["Si", 0.9997, 0.1891, 0.5641], ["Si", 0.8326, 0.6599, 0.3135], ["O", 0.9768, 0.4404, 0.4671], ["O", 0.7594, 0.9029, 0.8804], ["O", 0.0081, 0.2906, 0.1071], ["O", 0.7188, 0.7989, 0.6693], ["Si", 0.1856, 0.8359, 0.6271], ["Si", 0.9966, 0.5702, 0.4966], ["O", 0.4607, 0.3187, 0.1109], ["O", 0.7335, 0.5749, 0.3134], ["O", 0.4206, 0.6756, 0.3329], ["O", 0.204, 0.1562, 0.8116], ["O", 0.1745, 0.9443, 0.8744], ["Al", 0.1648, 0.1399, 0.3597], ["O", 0.0462, 0.2235, 0.4326], ["O", 0.5749, 0.5957, 0.4626], ["O", 0.0936, 0.1134, 0.9998], ["O", 0.0265, 0.8288, 0.3491], ["Si", 0.3838, 0.6537, 0.8652], ["Si", 0.4589, 0.0503, 0.9632], ["O", 0.4242, 0.7261, 0.5445], ["O", 0.4743, 0.2859, 0.4598], ["O", 0.795, 0.7967, 0.3491], ["O", 0.4786, 0.3782, 0.772], ["O", 0.1877, 0.816, 0.4941], ["O", 0.5776, 0.8174, 0.2733], ["O", 0.484, 0.095, 0.5482], ["Si", 0.9208, 0.8345, 0.2714], ["O", 0.0305, 0.5127, 0.1288], ["O", 0.7384, 0.9246, 0.0973], ["O", 0.0807, 0.4084, 0.9429], ["O", 0.3229, 0.5408, 0.8238], ["O", 0.7083, 0.9879, 0.3046], ["O", 0.1272, 0.0122, 0.4129], ["Si", 0.3558, 0.4103, 0.8056], ["Si", 0.1216, 0.0684, 0.8764], ["O", 0.3842, 0.0958, 0.0644], ["O", 0.6711, 0.4029, 0.4494], ["Si", 0.6306, 0.5091, 0.3769], ["O", 0.1277, 0.9547, 0.6479], ["O", 0.2323, 0.8649, 0.2852], ["O", 0.2513, 0.3625, 0.7323], ["O", 0.9044, 0.954, 0.2199], ["Al", 0.229, 0.5393, 0.4132], ["Si", 0.1563, 0.5592, 0.1621], ["O", 0.8625, 0.4235, 0.005], ["Al", 0.2151, 0.4004, 0.9958], ["O", 0.6318, 0.8612, 0.4774], ["O", 0.9476, 0.6295, 0.6082], ["O", 0.1698, 0.6951, 0.1681], ["O", 0.3059, 0.8407, 0.6811], ["O", 0.8908, 0.2661, 0.5455], ["O", 0.6288, 0.2576, 0.2958], ["O", 0.9551, 0.0666, 0.5919], ["O", 0.3151, 0.1997, 0.6174], ["O", 0.6809, 0.0141, 0.6226], ["Si", 0.7817, 0.0088, 0.1905], ["Si", 0.2187, 0.2358, 0.7023], ["Si", 0.39, 0.185, 0.505], ["Si", 0.4855, 0.7284, 0.2286], ["O", 0.0961, 0.2321, 0.644], ["O", 0.2957, 0.7494, 0.9039], ["Al", 0.3778, 0.2397, 0.0287], ["Si", 0.0035, 0.984, 0.686], ["O", 0.2301, 0.8808, 0.0637], ["Al", 0.5612, 0.3549, 0.1963], ["O", 0.5462, 0.4661, 0.2853], ["Si", 0.5885, 0.6424, 0.0222], ["O", 0.356, 0.5305, 0.4732], ["O", 0.1283, 0.1471, 0.2223], ["O", 0.8975, 0.7159, 0.2067], ["Al", 0.5665, 0.2738, 0.8275], ["Si", 0.6073, 0.1259, 0.6037], ["O", 0.4789, 0.1761, 0.9063], ["Si", 0.2533, 0.8015, 0.1682], ["O", 0.3863, 0.9504, 0.9048], ["O", 0.9321, 0.8657, 0.6864], ["O", 0.6074, 0.1969, 0.7138], ["O", 0.5584, 0.6456, 0.1537], ["O", 0.6339, 0.7654, 0.9881], ["O", 0.6765, 0.542, 0.0042], ["O", 0.5169, 0.8838, 0.6619], ["Si", 0.4268, 0.7868, 0.663], ["O", 0.9012, 0.7071, 0.8048], ["O", 0.7912, 0.1367, 0.1652], ["O", 0.2441, 0.5167, 0.0724], ["Si", 0.9794, 0.7238, 0.6994], ["Si", 0.1124, 0.2015, 0.1031], ["Al", 0.7651, 0.2626, 0.2259], ["O", 0.9263, 0.6295, 0.3993], ["O", 0.2995, 0.1661, 0.4081], ["O", 0.8641, 0.3118, 0.3188], ["Si", 0.6068, 0.284, 0.4302], ["O", 0.1271, 0.5876, 0.497], ["O", 0.7007, 0.3605, 0.1307], ["O", 0.4541, 0.701, 0.7607], ["O", 0.1116, 0.7426, 0.693], ["Si", 0.2757, 0.8801, 0.9364]]}, "structure_after_r2scan": {"lattice_angstrom": [[11.859, -0.087, -0.061], [-0.087, 11.987, -0.152], [-0.061, -0.152, 12.162]], "sites_fractional": [["O", 0.3349, 0.3545, 0.927], ["O", 0.6667, 0.3327, 0.9159], ["O", 0.4686, 0.6193, 0.956], ["O", 0.3899, 0.7855, 0.1587], ["Si", 0.4483, 0.6324, 0.4564], ["O", 0.6724, 0.1954, 0.5011], ["O", 0.5791, 0.9858, 0.963], ["Si", 0.6777, 0.8662, 0.3614], ["Si", 0.723, 0.412, 0.0083], ["Si", 0.6455, 0.8896, 0.6156], ["O", 0.0017, 0.051, 0.7986], ["Al", 0.8132, 0.8173, 0.7889], ["Si", 0.1476, 0.89, 0.3821], ["O", 0.2274, 0.2688, 0.0694], ["Si", 0.6734, 0.8927, 0.9856], ["O", 0.1843, 0.5172, 0.2865], ["Si", 0.9332, 0.3193, 0.4322], ["Si", 0.991, 0.411, 0.0445], ["Si", 0.9977, 0.1838, 0.5598], ["Si", 0.8393, 0.6562, 0.3089], ["O", 0.9755, 0.4404, 0.4724], ["O", 0.7732, 0.8979, 0.898], ["O", 0.0077, 0.291, 0.1072], ["O", 0.7172, 0.804, 0.6836], ["Si", 0.1859, 0.8402, 0.6214], ["Si", 0.9989, 0.572, 0.4929], ["O", 0.4603, 0.3197, 0.1094], ["O", 0.7377, 0.5709, 0.3117], ["O", 0.4187, 0.6782, 0.3343], ["O", 0.2045, 0.15, 0.812], ["O", 0.1638, 0.9393, 0.8755], ["Al", 0.1628, 0.142, 0.3568], ["O", 0.0445, 0.2231, 0.4316], ["O", 0.5814, 0.6046, 0.4597], ["O", 0.0887, 0.1123, 0.9975], ["O", 0.029, 0.8301, 0.3412], ["Si", 0.3809, 0.6551, 0.862], ["Si", 0.4588, 0.0485, 0.9567], ["O", 0.4268, 0.7274, 0.5471], ["O", 0.4744, 0.288, 0.4681], ["O", 0.8026, 0.7935, 0.3487], ["O", 0.4784, 0.3772, 0.7725], ["O", 0.1893, 0.8214, 0.4889], ["O", 0.5819, 0.8148, 0.2823], ["O", 0.4868, 0.092, 0.5409], ["Si", 0.9216, 0.8331, 0.2644], ["O", 0.0299, 0.5146, 0.1302], ["O", 0.7167, 0.9248, 0.1091], ["O", 0.0807, 0.407, 0.9463], ["O", 0.3211, 0.5403, 0.8173], ["O", 0.7167, 0.9861, 0.3174], ["O", 0.124, 0.0163, 0.4116], ["Si", 0.3545, 0.409, 0.8062], ["Si", 0.1168, 0.0661, 0.875], ["O", 0.3903, 0.0955, 0.0609], ["O", 0.6718, 0.4077, 0.4519], ["Si", 0.633, 0.5113, 0.3778], ["O", 0.1272, 0.9587, 0.6448], ["O", 0.2358, 0.875, 0.2831], ["O", 0.2494, 0.3551, 0.734], ["O", 0.9026, 0.9503, 0.2116], ["Al", 0.2319, 0.5423, 0.4143], ["Si", 0.1575, 0.5623, 0.1649], ["O", 0.86, 0.4223, 0.008], ["Al", 0.2169, 0.3998, 0.9992], ["O", 0.644, 0.8536, 0.4852], ["O", 0.9407, 0.6368, 0.5963], ["O", 0.1714, 0.6988, 0.169], ["O", 0.3064, 0.8462, 0.6787], ["O", 0.8902, 0.2639, 0.5462], ["O", 0.6242, 0.26, 0.2988], ["O", 0.9493, 0.0613, 0.5848], ["O", 0.318, 0.1907, 0.6201], ["O", 0.6874, 0.0178, 0.6197], ["Si", 0.7768, 0.0066, 0.1977], ["Si", 0.2197, 0.2267, 0.703], ["Si", 0.3905, 0.1831, 0.5066], ["Si", 0.4858, 0.7297, 0.2321], ["O", 0.0969, 0.2209, 0.642], ["O", 0.2889, 0.7471, 0.9016], ["Al", 0.3788, 0.2383, 0.0244], ["Si", 0.0007, 0.9855, 0.6809], ["O", 0.2301, 0.8815, 0.0629], ["Al", 0.5582, 0.3558, 0.1997], ["O", 0.543, 0.4675, 0.2891], ["Si", 0.5843, 0.6408, 0.0238], ["O", 0.3618, 0.5299, 0.4707], ["O", 0.1279, 0.149, 0.2198], ["O", 0.8957, 0.7129, 0.2003], ["Al", 0.5642, 0.2718, 0.8254], ["Si", 0.6106, 0.1269, 0.5995], ["O", 0.4747, 0.1739, 0.9002], ["Si", 0.2552, 0.8071, 0.1682], ["O", 0.3795, 0.9491, 0.9007], ["O", 0.9306, 0.8655, 0.6853], ["O", 0.6068, 0.1972, 0.7107], ["O", 0.5549, 0.6459, 0.1538], ["O", 0.632, 0.7621, 0.9878], ["O", 0.671, 0.5382, 0.0084], ["O", 0.5192, 0.8898, 0.663], ["Si", 0.428, 0.791, 0.6646], ["O", 0.9073, 0.706, 0.8007], ["O", 0.7862, 0.1342, 0.1717], ["O", 0.2468, 0.5158, 0.0788], ["Si", 0.9782, 0.7262, 0.6925], ["Si", 0.1113, 0.201, 0.1016], ["Al", 0.7614, 0.2624, 0.2293], ["O", 0.9404, 0.6245, 0.3861], ["O", 0.2983, 0.169, 0.4091], ["O", 0.8617, 0.3119, 0.3227], ["Si", 0.6067, 0.287, 0.4334], ["O", 0.1318, 0.5875, 0.5016], ["O", 0.6991, 0.3593, 0.1347], ["O", 0.4527, 0.7077, 0.7627], ["O", 0.112, 0.7451, 0.6835], ["Si", 0.2686, 0.8782, 0.9351]]}, "run_times": ["r²SCAN and HSE06 on the channel's crystal in our DFT code (8 atoms): 279 s on 16 vCPUs (AMD EPYC).", "melt, quench and vibrations of the glass with PET-MAD, 6 runs (116 atoms): 2,184 to 2,346 s each on 4 vCPUs (AMD EPYC).", "r²SCAN relaxation of the glass in our DFT code, 6 runs (116 atoms): 107 to 225 s each on 16 vCPUs (AMD EPYC, Intel Xeon).", "levels of the glass in our DFT code, once with HSE06 and twice with dielectric-dependent PBE0, 6 runs (116 atoms): 189 to 423 s each on 16 vCPUs (AMD EPYC).", "melt and quench of the insulator on the channel with PET-MAD, 10 runs (274 atoms): 495 to 1,045 s each on 16 vCPUs (AMD EPYC, Intel Xeon).", "r²SCAN relaxation of the stack in our DFT code, 10 runs (274 atoms): 295 to 503 s each on 16 vCPUs (AMD EPYC, Intel Xeon)."]}